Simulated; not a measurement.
{"formula": "MnF2", "space_group": "P4_2/mnm", "property": "the elastic constants, and the bulk, shear and Young's moduli", "method": {"name": "small strains, starting from the crystal as relaxed in LAK", "program": "VASP 6.6.1", "run_in": "LAK", "as_run": ["VASP strained the relaxed crystal, in LAK."], "in_general": "The cell is strained slightly along each independent direction, its atoms are relaxed, and the elastic constants are read from the stresses, in the ground state's own method and magnetic order. The moduli are Hill's means for a dense polycrystal at 0 K. They say how a perfect crystal gives at first, and nothing of when it yields or breaks. Our DFT code, VASP or ABINIT gives the forces and stresses, and our own scripts fit the constants to them. Outside our DFT code they also relax the atoms, and they correct VASP's stress for its cutoff."}, "notes": ["VASP strained the relaxed crystal, in LAK."], "caution": "Some of these results are doubtful; see the notes after them.", "values": {"bulk_modulus_in_GPa": 101, "shear_modulus_in_GPa": 26, "Young's_modulus_in_GPa": 71}, "structure": {"cell": {"a": 4.879, "c": 3.314}, "sites": [["Mn", "2a", 0, 0, 0], ["F", "4f", 0.3039, 0.3039, 0]], "relaxed_in": "LAK", "starting_structure": "a measured one from the Crystallography Open Database"}, "notes_on_the_results": {"notes": ["Elastic constants in GPa (atoms relaxed under strains of about 1%, x along a and y in the plane of a and b): C₁₁ = 110, C₁₂ = 98.7, C₁₃ = 81.8, C₃₃ = 177, C₄₄ = 26.6, C₆₆ = 74.2.", "A polycrystal, by Hill's mean: bulk modulus 101 GPa, shear modulus 25.6 GPa, Young's modulus 70.8 GPa, Poisson's ratio 0.38. The crystal is so anisotropic that the mean is only a rough guide, since Reuss's and Voigt's bounds put the shear modulus between 16.8 and 34.4 GPa."]}, "run_times": {"this_calculation": ["The learned potential PET-OMat, finite-difference Hessian to precondition DFT's relaxation, 5 runs (6 atoms): 8 to 9 s each on 4 vCPUs (AMD EPYC), summing to 43 s.", "VASP, LAK relaxation in a fixed cell for the elastic constants, 5 runs (6 atoms, 216 k-points, spin-polarised): from 2.0 min (2 steps) to 10 min (8 steps) on 16 vCPUs, summing to 24 min.", "Together these used 6.5 vCPU-hours."]}}